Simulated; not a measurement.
{"material": "amorphous Ga₀.₈Nb₀.₂O₁.₇ on 4H-SiC", "family": "amorphous insulators on GaN and silicon carbide", "design": {"channel": "4H-SiC", "host": "Ga", "guest": "Nb", "share": 0.2, "nitrogen": 0}, "what": "one cell of amorphous Ga₀.₈Nb₀.₂O₁.₇", "formula": "Ga35Nb9O75", "method": "Quenched from the melt with the learned potential PET-MAD, which also gave the vibrations, and relaxed with its cell in r²SCAN (our DFT code). The gap with vibrations is from one snapshot, so its difference from the gap at rest is noisy. A gap is at Γ. It passes over one filled level for every 20 anions, and up to as many empty ones that are spread over fewer than ten atoms. The optical permittivity is from r²SCAN in VASP.", "check_against_measurements": {"summary": "Barriers for holes were compared with 18 photoemission values from three groups, mostly of simple oxides on GaN. A change of insulator within one group's values was 0.63 eV off, against 1.03 eV for predicting no change, but among the metal oxides alone it was hardly better than predicting no change. Barriers for electrons failed the same check (1.6 eV off, no better than no change), and oxynitrides, the interface's own dipole and the other properties are unchecked.", "properties": {"barrier for holes": {"bar": "missed, with an error in a change of 0.63 eV, where 0.5 was allowed and predicting no change gives 1.03", "least_change_taken_as_resolved": "0.65 eV"}}, "failed": {"barrier for electrons": "an error in a change of 1.63 eV, against a bar of 0.50 and 1.60 for predicting no change"}}, "known_limit": "Against 12 measured cases on GaN and SiC, ten of this method's conduction edges were within about 0.8 eV, as often high as low. MgO's was about 3 eV too low, and that of an oxide of Al and Ti 1.5 eV too high. So a change in the barrier for electrons between insulators was no better than predicting none.", "caveats": ["By our own rule, a cell is partly crystallised if its cations' strongest Bragg peak is over half a perfect crystal's. Glassy ones have 0.15 to 0.4 of it, and some lie between.", "The hybrid's gaps of these glasses can miss those of real films by about 2 eV either way. Silica's is 9.9 eV against a measured 8.9 (Afanas'ev and Stesmans, 2000), and MgO's barriers on GaN are 2.3 eV for holes and 0.1 for electrons, against a measured 1.2 and 2.8 (Supardan and colleagues, 2019)."], "quench_ps": 14.7, "partly_crystallised": false, "density_g_cm3": 4.755, "optical_permittivity_zz": 3.64, "gap_ev": {"r2scan": 3.277, "hse06": 4.421, "dielectric_dependent_pbe0": 5.416, "dielectric_dependent_pbe0_with_vibrations": 5.156}, "cations": {"Ga": {"anions_around": 4.514, "median_bond_angstrom": 1.886}, "Nb": {"anions_around": 5.556, "median_bond_angstrom": 1.999}}, "largest_force_left_ev_angstrom": 0.05, "structure_from_learned_potential": {"lattice_angstrom": [[11.628, 0.0, 0.0], [0.0, 11.628, 0.0], [0.0, 0.0, 11.628]], "sites_fractional": [["O", 0.6134, 0.9538, 0.5103], ["Ga", 0.8372, 0.6978, 0.4276], ["Nb", 0.2944, 0.0601, 0.6476], ["Ga", 0.6094, 0.2005, 0.2355], ["Nb", 0.1922, 0.5615, 0.8118], ["O", 0.981, 0.0613, 0.894], ["O", 0.8851, 0.6484, 0.6753], ["O", 0.8685, 0.8159, 0.5269], ["O", 0.8197, 0.4848, 0.8644], ["Ga", 0.2355, 0.3047, 0.47], ["O", 0.5735, 0.5899, 0.8319], ["Ga", 0.4863, 0.9863, 0.1319], ["O", 0.9132, 0.3934, 0.2932], ["O", 0.8345, 0.3752, 0.0608], ["Ga", 0.0116, 0.4412, 0.403], ["Ga", 0.5356, 0.6939, 0.7224], ["O", 0.5229, 0.3173, 0.1788], ["Ga", 0.8979, 0.2816, 0.1726], ["O", 0.5842, 0.0279, 0.7835], ["Ga", 0.7534, 0.0944, 0.0457], ["O", 0.2059, 0.1648, 0.5388], ["O", 0.6831, 0.7244, 0.3884], ["O", 0.3313, 0.5889, 0.7292], ["O", 0.8044, 0.7566, 0.8373], ["O", 0.7035, 0.497, 0.2484], ["O", 0.446, 0.8386, 0.4285], ["Ga", 0.457, 0.3282, 0.0289], ["O", 0.1893, 0.1693, 0.931], ["Nb", 0.1076, 0.5783, 0.1779], ["O", 0.2261, 0.4314, 0.8886], ["O", 0.5668, 0.917, 0.2539], ["O", 0.6115, 0.0984, 0.1114], ["Ga", 0.8093, 0.5182, 0.1251], ["O", 0.1094, 0.5294, 0.6761], ["O", 0.0566, 0.2487, 0.1322], ["O", 0.4412, 0.9523, 0.9858], ["O", 0.7524, 0.2574, 0.2606], ["O", 0.1782, 0.8609, 0.3492], ["Ga", 0.6449, 0.7783, 0.2394], ["Nb", 0.8677, 0.3343, 0.8818], ["O", 0.8547, 0.2988, 0.7271], ["O", 0.0192, 0.9361, 0.1969], ["Nb", 0.0271, 0.1461, 0.4956], ["Ga", 0.1552, 0.3162, 0.003], ["Ga", 0.9372, 0.7918, 0.1707], ["O", 0.169, 0.9148, 0.9983], ["Ga", 0.3402, 0.8318, 0.8934], ["Ga", 0.7599, 0.3851, 0.3518], ["Nb", 0.5666, 0.6273, 0.9839], ["O", 0.8782, 0.1707, 0.5354], ["O", 0.0361, 0.6241, 0.8816], ["O", 0.1222, 0.742, 0.1355], ["O", 0.124, 0.4655, 0.0794], ["Ga", 0.3014, 0.195, 0.21], ["O", 0.6182, 0.7937, 0.9755], ["O", 0.4115, 0.7049, 0.9935], ["Ga", 0.6649, 0.0247, 0.641], ["Ga", 0.5768, 0.7749, 0.5028], ["O", 0.2863, 0.9673, 0.8038], ["O", 0.3424, 0.8531, 0.1782], ["O", 0.5297, 0.2758, 0.9034], ["O", 0.4169, 0.083, 0.2412], ["Ga", 0.0272, 0.8476, 0.4316], ["Ga", 0.073, 0.7802, 0.9232], ["O", 0.5424, 0.6726, 0.1786], ["Ga", 0.0309, 0.0977, 0.1826], ["Ga", 0.5617, 0.9124, 0.8863], ["O", 0.74, 0.3893, 0.5017], ["O", 0.2831, 0.602, 0.2081], ["O", 0.8047, 0.9726, 0.7004], ["O", 0.134, 0.5102, 0.328], ["O", 0.6546, 0.7763, 0.647], ["O", 0.4659, 0.8177, 0.7918], ["Nb", 0.4997, 0.0134, 0.3958], ["O", 0.3947, 0.1626, 0.7105], ["Ga", 0.5369, 0.184, 0.782], ["Ga", 0.3071, 0.5198, 0.352], ["O", 0.7236, 0.6118, 0.0319], ["O", 0.4607, 0.5054, 0.3406], ["O", 0.7754, 0.81, 0.1571], ["O", 0.9412, 0.803, 0.0121], ["O", 0.6454, 0.1857, 0.6528], ["Ga", 0.8117, 0.8003, 0.6778], ["O", 0.7509, 0.9656, 0.9506], ["Ga", 0.7802, 0.8077, 0.9886], ["Ga", 0.1089, 0.8894, 0.6486], ["O", 0.9464, 0.7624, 0.3272], ["Ga", 0.0153, 0.6242, 0.5947], ["O", 0.9364, 0.5688, 0.4649], ["Ga", 0.544, 0.4799, 0.2167], ["O", 0.2755, 0.2978, 0.3213], ["O", 0.4965, 0.6475, 0.5768], ["O", 0.019, 0.3283, 0.9069], ["O", 0.1986, 0.0655, 0.1837], ["Ga", 0.2909, 0.809, 0.456], ["O", 0.1319, 0.0695, 0.705], ["O", 0.3917, 0.0562, 0.5016], ["Ga", 0.8856, 0.6191, 0.83], ["O", 0.071, 0.3224, 0.4867], ["O", 0.3055, 0.4395, 0.5051], ["O", 0.8756, 0.1217, 0.1374], ["O", 0.7795, 0.1816, 0.9105], ["Nb", 0.1861, 0.8992, 0.1771], ["O", 0.0411, 0.9785, 0.5226], ["O", 0.2213, 0.7242, 0.8794], ["Ga", 0.3551, 0.573, 0.5762], ["O", 0.5022, 0.488, 0.0544], ["O", 0.5871, 0.1444, 0.382], ["Ga", 0.8382, 0.0436, 0.8371], ["O", 0.051, 0.8699, 0.7899], ["O", 0.0914, 0.7569, 0.5529], ["O", 0.2854, 0.6521, 0.4568], ["Ga", 0.3872, 0.7024, 0.1507], ["O", 0.2621, 0.8974, 0.5902], ["Nb", 0.1381, 0.0361, 0.8745], ["Ga", 0.7693, 0.274, 0.5987], ["O", 0.3096, 0.2869, 0.0774], ["O", 0.0195, 0.1321, 0.3432], ["O", 0.9407, 0.6032, 0.1646]]}, "structure_after_r2scan": {"lattice_angstrom": [[11.602, -0.054, -0.004], [-0.054, 11.522, -0.007], [-0.004, -0.007, 11.694]], "sites_fractional": [["O", 0.6152, 0.9558, 0.5104], ["Ga", 0.8369, 0.6975, 0.4294], ["Nb", 0.295, 0.0608, 0.6456], ["Ga", 0.6067, 0.1978, 0.2349], ["Nb", 0.192, 0.5628, 0.8121], ["O", 0.9811, 0.0631, 0.8929], ["O", 0.8845, 0.6481, 0.6758], ["O", 0.8676, 0.8165, 0.5276], ["O", 0.8138, 0.4823, 0.859], ["Ga", 0.2346, 0.3033, 0.47], ["O", 0.5725, 0.5894, 0.8313], ["Ga", 0.4824, 0.9829, 0.1337], ["O", 0.914, 0.3927, 0.2911], ["O", 0.8362, 0.376, 0.0581], ["Ga", 0.0102, 0.4409, 0.4027], ["Ga", 0.5333, 0.6938, 0.7224], ["O", 0.5196, 0.316, 0.181], ["Ga", 0.8976, 0.2811, 0.1694], ["O", 0.5843, 0.029, 0.7832], ["Ga", 0.7511, 0.0942, 0.0451], ["O", 0.2037, 0.1637, 0.5393], ["O", 0.6832, 0.7235, 0.3893], ["O", 0.3313, 0.5944, 0.7293], ["O", 0.8035, 0.7567, 0.8377], ["O", 0.7045, 0.4975, 0.247], ["O", 0.4467, 0.8377, 0.4308], ["Ga", 0.4575, 0.3273, 0.0299], ["O", 0.1899, 0.1728, 0.9279], ["Nb", 0.1086, 0.5779, 0.1798], ["O", 0.2292, 0.4337, 0.8894], ["O", 0.5661, 0.9167, 0.2558], ["O", 0.6091, 0.0965, 0.1104], ["Ga", 0.8091, 0.5189, 0.1232], ["O", 0.1091, 0.5284, 0.677], ["O", 0.0564, 0.2491, 0.1296], ["O", 0.4416, 0.9514, 0.9856], ["O", 0.7509, 0.2566, 0.2557], ["O", 0.1803, 0.861, 0.3499], ["Ga", 0.6456, 0.7783, 0.2415], ["Nb", 0.8683, 0.3337, 0.8795], ["O", 0.8595, 0.2953, 0.7248], ["O", 0.0201, 0.9343, 0.1983], ["Nb", 0.0242, 0.146, 0.4915], ["Ga", 0.1554, 0.3178, 0.002], ["Ga", 0.9359, 0.79, 0.1722], ["O", 0.1677, 0.9168, 0.9995], ["Ga", 0.3413, 0.8339, 0.8926], ["Ga", 0.7605, 0.3834, 0.3488], ["Nb", 0.5663, 0.6267, 0.9823], ["O", 0.8746, 0.1694, 0.5301], ["O", 0.0346, 0.623, 0.8808], ["O", 0.1246, 0.7422, 0.1363], ["O", 0.1251, 0.4664, 0.08], ["Ga", 0.3034, 0.1975, 0.2103], ["O", 0.6172, 0.7937, 0.9787], ["O", 0.4119, 0.7018, 0.994], ["Ga", 0.6656, 0.0255, 0.642], ["Ga", 0.5773, 0.7731, 0.5037], ["O", 0.2866, 0.9682, 0.8044], ["O", 0.3452, 0.8549, 0.1774], ["O", 0.5283, 0.2759, 0.9039], ["O", 0.4181, 0.0848, 0.2422], ["Ga", 0.0294, 0.8471, 0.4314], ["Ga", 0.0721, 0.7804, 0.9239], ["O", 0.5431, 0.6712, 0.1792], ["Ga", 0.0305, 0.0972, 0.1807], ["Ga", 0.5645, 0.9143, 0.8886], ["O", 0.7434, 0.3896, 0.4985], ["O", 0.2839, 0.6019, 0.2094], ["O", 0.8047, 0.9733, 0.7013], ["O", 0.134, 0.5102, 0.3295], ["O", 0.6535, 0.7779, 0.6477], ["O", 0.4676, 0.8183, 0.7938], ["Nb", 0.502, 0.0137, 0.3974], ["O", 0.3957, 0.1643, 0.7092], ["Ga", 0.5378, 0.186, 0.7811], ["Ga", 0.3074, 0.5195, 0.3536], ["O", 0.7264, 0.6138, 0.0296], ["O", 0.461, 0.5051, 0.3409], ["O", 0.7751, 0.8112, 0.1585], ["O", 0.9411, 0.8018, 0.0141], ["O", 0.6458, 0.1882, 0.6528], ["Ga", 0.8115, 0.8003, 0.6781], ["O", 0.7495, 0.9643, 0.9499], ["Ga", 0.7798, 0.8043, 0.99], ["Ga", 0.108, 0.891, 0.6501], ["O", 0.9463, 0.7613, 0.3286], ["Ga", 0.0148, 0.6228, 0.5962], ["O", 0.9354, 0.5677, 0.4663], ["Ga", 0.5443, 0.4812, 0.2174], ["O", 0.273, 0.299, 0.3216], ["O", 0.4971, 0.6448, 0.5772], ["O", 0.0196, 0.334, 0.9062], ["O", 0.1988, 0.0667, 0.1841], ["Ga", 0.2912, 0.8091, 0.458], ["O", 0.1325, 0.0665, 0.705], ["O", 0.3913, 0.0571, 0.5005], ["Ga", 0.8834, 0.618, 0.8295], ["O", 0.0695, 0.3219, 0.4863], ["O", 0.3065, 0.4376, 0.5063], ["O", 0.8752, 0.119, 0.1351], ["O", 0.7779, 0.1819, 0.9102], ["Nb", 0.1872, 0.8998, 0.1775], ["O", 0.042, 0.979, 0.5218], ["O", 0.2213, 0.725, 0.882], ["Ga", 0.3539, 0.5718, 0.5778], ["O", 0.5051, 0.4866, 0.0547], ["O", 0.5888, 0.1468, 0.3834], ["Ga", 0.8379, 0.0434, 0.8378], ["O", 0.0496, 0.8686, 0.7907], ["O", 0.0907, 0.7574, 0.5536], ["O", 0.285, 0.6512, 0.4585], ["Ga", 0.3885, 0.7024, 0.1503], ["O", 0.2633, 0.896, 0.5924], ["Nb", 0.1385, 0.0368, 0.8745], ["Ga", 0.7714, 0.2753, 0.5976], ["O", 0.3092, 0.2876, 0.0776], ["O", 0.0177, 0.1315, 0.3401], ["O", 0.9414, 0.6042, 0.1652]]}, "run_times": ["r²SCAN and HSE06 on the channel's crystal in our DFT code (8 atoms): 8 s on 16 vCPUs (Intel Xeon).", "melt, quench and vibrations of the glass with PET-MAD, 6 runs (119 atoms): 2,538 to 2,994 s each on 4 vCPUs (AMD EPYC).", "r²SCAN relaxation of the glass in our DFT code, 6 runs (119 atoms): 226 to 784 s each on 16 vCPUs (AMD EPYC).", "levels of the glass in our DFT code, once with HSE06 and twice with dielectric-dependent PBE0, 6 runs (119 atoms): 378 to 863 s each on 16 vCPUs (AMD EPYC, Intel Xeon).", "melt and quench of the insulator on the channel with PET-MAD, 10 runs (288 atoms): 868 to 2,903 s each on 16 vCPUs (AMD EPYC, Intel Xeon).", "r²SCAN relaxation of the stack in our DFT code, 10 runs (384 atoms): 240 to 805 s each on 16 vCPUs (AMD EPYC, Intel Xeon)."]}